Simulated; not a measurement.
{"defect": "a dangling bond on C, backed by three Si", "passivant": "B in place of the C", "place": "1.1 Å into the 4H-SiC from interface 2, the C face, (000-1), of 4H-SiC under Al₂O₃", "stack": "Al₂O₃ on 4H-SiC(0001)", "series": ["one dangling bond's passivants (at H172, a dangling bond on C, backed by three Si) in a stack of Al₂O₃ on 4H-SiC(0001), by the passivant"], "model": "The clean cell has 285 atoms and is 11.1 × 11.1 Å in the plane. It repeats 12 Å of 4H-SiC and 12 Å of amorphous Al₂O₃, with no vacuum. The cell is a periodic stack of 12 Å of 4H-SiC(0001), at its own r²SCAN lattice in the plane, and 12 Å of amorphous Al₂O₃, of about 3.1 g/cm³. The channel's two faces have 13 Si–O, 7 C–Al, 6 C–O, 2 C–H and 2 Si–H bonds. The film has just enough oxygen to close every shell. The learned potentials NEP89 and PET-MAD melted the film and cooled it over about 90 ps, with restraints that kept the faces' chosen bonds, the layers and a small dipole, and kept it from crystallising. It was chosen from several such quenches for a clean gap and a weak field in the channel, in r²SCAN. r²SCAN made and undid 12 defects in it, to let it settle, and relaxed its atoms and its period. A real interface has many local structures, and this is only one model. The disorder of so small a cell leaves a built-in field of about 0.9 V/nm in the film, in HSE06, which shifts its levels with depth.", "method": "Plane-wave PAW DFT in our DFT code, with waves that fade out about a cutoff of 510 eV and end at 561, the one k-point (¼, ¼, ¼) and 0.01 eV of Gaussian smearing. The meta-GGA r²SCAN and the screened hybrid HSE06 each relaxed all the atoms, at a fixed lattice. The learned potential PET-MAD, which knows no charge, relaxed 12 starts of the bare defect and 17 with the passivant, and proposed their forms. Rough neutral single points, and then the relaxed states' orbitals, suggested which charges could be stable with the Fermi level between about -1.6 and 3.2 eV on HSE06's scale below. No charge past ±4 was tried, nor past ±2 in a cell that differs from the clean one only by an O atom or an added H. r²SCAN relaxed the likeliest forms, and any that were built by rule, with the charge +1, 0 or −1 when bare and +4, +3, +2, +1, 0, −1 or −2 with the passivant. HSE06 relaxed the lowest of them, and further starts. Each charge's lowest state was then solved again with a free spin and a search for lower electronic states. A charge counts only if it stays at the defect, and its periodic images are removed by this study's own solution of Komsa and Pasquarello's model for layered dielectrics. The single points are only of the charges that HSE06 holds. So small a cell can't show a shallow level. A layer's band edges are calculated apart, in the same functional on a k-mesh, and lined up by the potential at its inner atoms. They are the bulk material's, and lack a thin layer's confinement, though a monolayer's are those of the lone sheet. A crystal's have r²SCAN's shift from spin–orbit coupling, which nothing else has, and a glass's lie in the tails of its bands. No energy has vibrations or temperature.", "known_errors": "Against 10 measured activation energies of H₂'s reaction with dangling bonds and of the H's loss, with zero-point terms, HSE06 was 0.35 eV off on average (16% of their size). That missed our marks, but beat predicting no change between like cases. The others' mean misses were: HISS 0.36 eV (17%), r²SCAN 0.39 eV (18%). At the Si and Ge of a channel, its barriers counted from H₂ in the gas were on average 0.33 eV too low (21%), and its energies to free an H atom 0.48 eV too high (18%). Some of the measured barriers count from H₂ dissolved in the oxide, which could move that first error by 0.1 eV (6%) either way. Those are all in Si, SiGe, SiC or SiO₂, and no other material's, passivant's or step's energy was checked. r²SCAN's anharmonic X–H stretches were on average 2.6% from 12 measured ones, some of them on free surfaces. That failed our check, as it did no better between like cases than predicting no change. Against 10 measured levels of dangling bonds at Si and SiC under SiO₂, HSE06 was 0.58 eV off on average (28% of the gap). That failed our check, as it did no better between like cases than predicting no change. On Si its +1/0 levels were on average 0.31 eV too low (28%), and its 0/−1 levels 0.13 eV too high (12%). On SiC those of a C adatom over a second-layer C, which may not be the measured centre, were 2.01 eV too high (62%). On the hollow site, which was tried afterwards, its +1/0 level was 0.43 eV too low (13%), and its 0/−1 level 0.92 eV too high (28%). Against 46 measured levels of main-group defects in bulk crystals, placed in the middle of such stacks' channels, HSE06 gave a value for 43, and was 0.13 eV off on average (7% of the gap). That missed our marks, but beat predicting no change between like cases. Against 24 measured levels of transition metals placed likewise, HSE06 was 0.18 eV off on average (13% of the gap). That passed our check. Against 9 measured levels in insulators, which are less surely assigned, HSE06 gave a value for 7, and was 0.54 eV off on average (8% of the insulator's calculated gap), mostly too low. That missed our marks, but beat predicting no change between like cases. Against 36 measured valence offsets at insulators, HSE06 was 0.73 eV off on average (36% of their size), mostly too low. That missed our marks, but beat predicting no change between like cases. HSE06's isotropic hyperfine couplings were a median of 22% from 9 measured ones. That missed our marks, but beat predicting no change between like cases. This stack's HSE06 barrier for holes from 4H-SiC into amorphous Al₂O₃, at its (0001) face, is 0.25 eV (14%) under one laboratory's measurement. This stack's HSE06 barrier for electrons from 4H-SiC into amorphous Al₂O₃, at its (0001) face, is 0.89 eV (57%) under one laboratory's measurement. A 4×4 k-mesh moved r²SCAN's formation energies of seven defects by up to 0.03 eV (about 1%) in a stack on Si that is 12 Å wide, and a Si vacancy's by 0.18 eV (about 5%) in one of 11 Å. The search for forms had one round unless the method says two, and it can miss a lower one, above all in a glass. After one round, a harder search put some charge over 0.1 eV lower in r²SCAN in 18 of 70 random defects, by 0.55 eV on average (19% of those formation energies) and up to 1.3. After two, a third round did so in 8 of 50 others, by 0.47 eV on average (23% of those formation energies) and up to 1.0. A state with fewer than two unpaired electrons had our DFT code's light search for lower electronic states, and its standard one lowered none of 180 such states. In 139 defects, VASP's r²SCAN levels on the same structures differed by 0.02 eV on average (0.8% of the first layer's HSE06 gap). In 73 cases drawn at random, a wider search from another seed found a passivated form over 0.1 eV lower in r²SCAN for 21, by up to 3.44 eV (74% of its binding energy). In 69 cases, VASP's r²SCAN binding energy on the same structures differed by 0.03 eV on average (0.5%).", "notes": ["In HSE06 the conduction band of amorphous Al₂O₃ reaches into the gap of 4H-SiC, to 2.97 eV, so a level or a Fermi level over that lies in that band.", "At a level outside the gap of 4H-SiC, one of the two charges would in time give its carrier to those bands. It stays at the defect here, since this thin cell's gap is wider or its own atoms hold it."], "conventions": "Edges, levels and orbitals count from each functional's own valence edge of 4H-SiC, where that layer comes nearest to the bare defect. A built-in field makes that edge vary with depth, which moves any energy that changes the charge. A binding energy is what it takes to remove the passivant, and a reaction energy is negative where passivation gives energy off. A solid element has its r²SCAN structure, a dense k-mesh, and no spin unless it's Cr, Mn, Fe, Co or Ni. An energy at an edge or at mid-gap has the Fermi level there in 4H-SiC, and each defect in its lowest held charge. Atoms keep their numbers in the clean stack, added ones follow those, and z runs across the layers. Each near atom is at its periodic image nearest the defect, so a bond may cross the cell's edge. An IAO charge is an atom's charge in our DFT code's intrinsic atomic orbitals.", "band_edges_eV": {"HSE06": {"4H-SiC": {"valence": 0.0, "conduction": 3.13}, "amorphous Al₂O₃": {"valence": -2.47, "conduction": 2.97}}, "HISS": {"4H-SiC": {"valence": 0.0, "conduction": 3.67}, "amorphous Al₂O₃": {"valence": -2.8, "conduction": 3.71}}, "TASK": {"4H-SiC": {"valence": 0.0, "conduction": 2.96}, "amorphous Al₂O₃": {"valence": -2.29, "conduction": 3.83}}, "r²SCAN": {"4H-SiC": {"valence": 0.0, "conduction": 2.6}, "amorphous Al₂O₃": {"valence": -2.04, "conduction": 2.34}}, "G₀W₀ from HSE06, in the bulk crystal, on HSE06's scale, with no like correction to the defect's levels": {"known_error": "G₀W₀'s edges aren't shown to be better than the hybrids'. It has no vertex terms or vibrations, its gap of Si is 1.41 eV, or 26% over the 1.12 measured at room temperature, and a start from r²SCAN made seven crystals' gaps 6 to 15% narrower.", "4H-SiC": {"valence": -0.68, "conduction": 3.01}}}, "reaction_energy_at_mid-gap_eV": {"exchanging atoms with α-rhombohedral B and graphite": {"HSE06": 1.33, "HISS": 1.23, "r²SCAN": 1.5}}, "effect on the gap of 4H-SiC": {"bare, it has a deep level in the gap; with the passivant, it has a deep level in the gap": ["HSE06", "HISS", "TASK", "r²SCAN"]}, "lowest_held_charges_as_the_Fermi_level_rises_through_that_gap": {"bare": {"HSE06": ["0", "−1"], "HISS": ["0", "−1"], "TASK": ["0", "−1"], "r²SCAN": ["0", "−1"]}, "passivated": {"HSE06": ["+1", "0", "−1", "−2"], "HISS": ["+1", "0", "−1", "−2"], "TASK": ["+1", "0", "−1", "−2"], "r²SCAN": ["+1", "0", "−1", "−2"]}}, "charge_transition_levels_eV": {"bare": {"+1/0": {"HSE06": -0.11, "HISS": -0.06, "TASK": -0.37}, "0/−1": {"HSE06": 1.27, "HISS": 1.71, "TASK": 0.77, "r²SCAN": 0.94}}, "passivated": {"+2/+1": {"HSE06": -0.24, "HISS": -0.1, "TASK": -0.63}, "+1/0": {"HSE06": 0.2, "HISS": 0.25, "TASK": 0.02, "r²SCAN": 0.06}, "0/−1": {"HSE06": 1.87, "HISS": 2.26, "TASK": 1.5, "r²SCAN": 1.4}, "−1/−2": {"HSE06": 2.59, "HISS": 3.1, "TASK": 2.23, "r²SCAN": 2.24}}}, "agreement_of_the_functionals": {"all_give_the_reaction_with_the_elements_one_sign": true}, "bare_at_mid-gap_in_HSE06": [{"charge": "−1", "net_spin_moment_mu_B": 0, "atoms": [{"atom": "C14", "bonds_angstrom": {"Si28": 1.824, "Si26": 1.85, "Si29": 1.853, "Al261": 2.332}, "bond_angles_degrees": [72.5, 107.5, 108.7, 108.9, 114.3, 134.2], "iao_charge": -1.11, "iao_charge_in_the_clean_stack": -0.97}], "new_bonds_angstrom": {"C14–Al261": 2.33, "O256–Al261": 2.27}, "largest_move_of_a_host_atom_angstrom": {"within 5 Å": 0.64, "beyond": 0.22}, "localised_orbitals": [{"eV": 0.4, "spin": "both", "filling": 1.0, "share_on_the_near_atoms": 0.59, "largest_shares": {"C14": 0.23, "C3": 0.05, "O168": 0.04}}], "included_correction_for_periodic_images_eV": 0.11}], "passivated_in_HSE06": [{"charge": "+2", "net_spin_moment_mu_B": 0, "atoms": [{"atom": "B286", "bonds_angstrom": {"Si26": 1.918, "Si29": 1.966, "Si28": 1.988}, "bond_angles_degrees": [108.4, 114.1, 124.6], "iao_charge": -0.47}], "new_bonds_angstrom": {"Si26–B286": 1.92, "Si28–B286": 1.99, "Si29–B286": 1.97}, "largest_move_of_a_host_atom_angstrom": {"within 5 Å": 0.2, "beyond": 0.17}, "localised_orbitals": [{"eV": 0.34, "spin": "both", "filling": 0.0, "share_on_the_near_atoms": 0.61, "largest_shares": {"C15": 0.22, "O173": 0.12, "B286": 0.1, "Si30": 0.09}}, {"eV": 1.56, "spin": "both", "filling": 0.0, "share_on_the_near_atoms": 0.83, "largest_shares": {"B286": 0.51}}], "included_correction_for_periodic_images_eV": 0.4}, {"charge": "+1", "net_spin_moment_mu_B": 1, "atoms": [{"atom": "B286", "bonds_angstrom": {"Si26": 1.919, "Si29": 1.952, "Si28": 1.966}, "bond_angles_degrees": [111.2, 114.7, 121.3], "iao_charge": -0.5}], "new_bonds_angstrom": {"Si26–B286": 1.92, "Si28–B286": 1.97, "Si29–B286": 1.95}, "largest_move_of_a_host_atom_angstrom": {"within 5 Å": 0.13, "beyond": 0.09}, "hirshfeld_spins": {"C15": 0.17, "B286": 0.12, "O173": 0.1, "Si30": 0.05}, "hyperfine_couplings_MHz": [{"atom": "C15", "isotope": "C-13", "isotropic": 14.9, "principal_values": [-8.8, -7.4, 60.9]}, {"atom": "O173", "isotope": "O-17", "isotropic": -14.3, "principal_values": [-50.5, 3.4, 4.3]}, {"atom": "Si29", "isotope": "Si-29", "isotropic": 31.5, "principal_values": [15.7, 38.1, 40.7]}, {"atom": "B286", "isotope": "B-11", "isotropic": 11.9, "principal_values": [-2.0, -0.2, 37.8]}], "localised_orbitals": [{"eV": 0.42, "spin": "down", "filling": 0.0, "share_on_the_near_atoms": 0.53, "largest_shares": {"C15": 0.16, "B286": 0.13, "O173": 0.09, "Si30": 0.06}}, {"eV": 1.95, "spin": "up", "filling": 0.0, "share_on_the_near_atoms": 0.83, "largest_shares": {"B286": 0.51}}, {"eV": 2.04, "spin": "down", "filling": 0.0, "share_on_the_near_atoms": 0.83, "largest_shares": {"B286": 0.5}}], "included_correction_for_periodic_images_eV": 0.1}, {"charge": "0", "net_spin_moment_mu_B": 0, "atoms": [{"atom": "B286", "bonds_angstrom": {"Si26": 1.92, "Si29": 1.925, "Si28": 1.931}, "bond_angles_degrees": [114.2, 114.4, 118.6], "iao_charge": -0.57}], "new_bonds_angstrom": {"Si26–B286": 1.92, "Si28–B286": 1.93, "Si29–B286": 1.92}, "largest_move_of_a_host_atom_angstrom": {"within 5 Å": 0.11, "beyond": 0.03}, "localised_orbitals": [{"eV": 2.49, "spin": "both", "filling": 0.0, "share_on_the_near_atoms": 0.82, "largest_shares": {"B286": 0.48}}], "included_correction_for_periodic_images_eV": 0.0, "near_atoms_angstrom": {"B286": [0.0, 0.0, 0.0], "Si26": [-1.81, -0.55, 0.31], "Si29": [0.49, 1.82, 0.4], "Si28": [1.33, -1.31, 0.5], "C41": [-1.71, -0.5, 2.23], "C44": [0.44, 1.74, 2.28], "C43": [1.28, -1.24, 2.34], "C3": [2.98, -0.75, -0.19], "C13": [0.9, -2.94, -0.35], "C15": [-0.78, 2.99, -0.32], "C11": [-3.01, 0.69, -0.34], "Al261": [1.18, -2.01, -2.07], "C4": [2.12, 2.27, -0.37], "O266": [-0.42, -1.48, -2.73], "C10": [-2.17, -2.26, -0.35], "O168": [2.68, -0.98, -1.6], "Si58": [-1.28, 1.23, 2.83]}}, {"charge": "−1", "net_spin_moment_mu_B": 1, "atoms": [{"atom": "B286", "bonds_angstrom": {"Si28": 1.917, "Si26": 1.922, "Si29": 1.923}, "bond_angles_degrees": [107.5, 108.2, 110.6], "iao_charge": -0.91}], "new_bonds_angstrom": {"Si26–B286": 1.92, "Si28–B286": 1.92, "Si29–B286": 1.92}, "largest_move_of_a_host_atom_angstrom": {"within 5 Å": 0.27, "beyond": 0.12}, "hirshfeld_spins": {"B286": 0.43, "Si28": 0.08, "Al261": 0.07}, "hyperfine_couplings_MHz": [{"atom": "B286", "isotope": "B-11", "isotropic": 109.6, "principal_values": [79.0, 79.4, 170.3]}, {"atom": "O266", "isotope": "O-17", "isotropic": -25.4, "principal_values": [-37.4, -19.4, -19.4]}, {"atom": "Al261", "isotope": "Al-27", "isotropic": 24.3, "principal_values": [19.0, 19.0, 34.9]}, {"atom": "Si29", "isotope": "Si-29", "isotropic": 28.6, "principal_values": [26.3, 28.5, 31.1]}], "localised_orbitals": [{"eV": 0.56, "spin": "down", "filling": 1.0, "share_on_the_near_atoms": 0.68, "largest_shares": {"B286": 0.21, "Si26": 0.08, "Si29": 0.06, "C4": 0.06}}, {"eV": 0.7, "spin": "down", "filling": 1.0, "share_on_the_near_atoms": 0.63, "largest_shares": {"B286": 0.18, "C13": 0.07, "C15": 0.07, "Si28": 0.07}}, {"eV": 1.26, "spin": "up", "filling": 1.0, "share_on_the_near_atoms": 0.87, "largest_shares": {"B286": 0.47}}, {"eV": 3.33, "spin": "down", "filling": 0.0, "share_on_the_near_atoms": 0.79, "largest_shares": {"B286": 0.38, "Si28": 0.06}}], "included_correction_for_periodic_images_eV": 0.11}, {"charge": "−2", "net_spin_moment_mu_B": 0, "atoms": [{"atom": "B286", "bonds_angstrom": {"Si28": 1.906, "Si29": 1.918, "Si26": 1.921, "Al261": 2.268}, "bond_angles_degrees": [71.9, 102.5, 103.3, 105.3, 115.4, 139.2], "iao_charge": -1.18}, {"atom": "O227", "bonds_angstrom": {"Al251": 1.791, "Al224": 1.823, "Al255": 1.953}, "bond_angles_degrees": [92.8, 114.4, 135.3], "iao_charge": -0.88, "iao_charge_in_the_clean_stack": -0.86}, {"atom": "Al249", "bonds_angstrom": {"O178": 1.837, "O256": 1.845, "O173": 1.928, "C4": 1.994}, "bond_angles_degrees": [91.5, 94.3, 105.6, 117.2, 124.1, 126.6], "iao_charge": 1.18, "iao_charge_in_the_clean_stack": 1.18}], "new_bonds_angstrom": {"Si26–B286": 1.92, "Si28–B286": 1.91, "Si29–B286": 1.92, "Al261–B286": 2.27}, "broken_bonds_angstrom": {"O227–Al249": 2.58}, "largest_move_of_a_host_atom_angstrom": {"within 5 Å": 0.6, "beyond": 0.19}, "localised_orbitals": [{"eV": 1.05, "spin": "both", "filling": 1.0, "share_on_the_near_atoms": 0.74, "largest_shares": {"B286": 0.23, "Si26": 0.1, "C3": 0.07, "Si29": 0.06}}, {"eV": 1.11, "spin": "both", "filling": 1.0, "share_on_the_near_atoms": 0.67, "largest_shares": {"B286": 0.2, "C13": 0.09, "C15": 0.07, "Si29": 0.06}}, {"eV": 1.96, "spin": "both", "filling": 1.0, "share_on_the_near_atoms": 0.83, "largest_shares": {"B286": 0.41, "Si28": 0.08}}], "included_correction_for_periodic_images_eV": 0.42}], "charges_tried_and_not_held_with_the_passivant": {"r²SCAN": {"+4": "a hole lay in the stack's own filled states, wholly or in part", "+3": "a hole lay in the stack's own filled states, wholly or in part", "+2": "a hole lay in the stack's own filled states, wholly or in part"}}, "run_times": ["r²SCAN relaxation in our DFT code, 7 runs (284 to 285 atoms): 49 to 166 s each on 16 vCPUs (AMD EPYC, Intel Xeon).", "search of the defect's forms with the learned potential PET-MAD, 2 runs (284 atoms): 320 to 464 s each on 16 vCPUs (AMD EPYC).", "r²SCAN single point with a search for lower states in our DFT code, 4 runs (284 to 285 atoms): 80 to 241 s each on 16 vCPUs (AMD EPYC, Intel Xeon).", "r²SCAN rough single points on the proposed forms in our DFT code, 3 runs (284 atoms): 36 to 90 s each on 16 vCPUs (Intel Xeon, Intel Xeon 6975P-C).", "HSE06 relaxation in our DFT code, 4 runs (284 to 285 atoms): 221 to 418 s each on 16 vCPUs (AMD EPYC, Intel Xeon).", "HSE06 single point with a search for lower states in our DFT code, 4 runs (284 to 285 atoms): 27 to 33 s each on one H200.", "HISS single point with a search for lower states in our DFT code, 4 runs (284 to 285 atoms): 41 to 77 s each on one H200.", "TASK single point with a search for lower states in our DFT code, 4 runs (284 to 285 atoms): 85 to 245 s each on 16 vCPUs (AMD EPYC, Intel Xeon).", "r²SCAN relaxation in our DFT code, 20 runs (284 to 285 atoms): 10 to 27 s each on one H100.", "r²SCAN single point with a search for lower states in our DFT code, 4 runs (284 atoms): 12 to 14 s each on one H100.", "HSE06 relaxation in our DFT code, 5 runs (284 atoms): 16 to 43 s each on one H100.", "HSE06 single point with a search for lower states in our DFT code, 5 runs (284 atoms): 30 to 37 s each on one H100.", "HISS single point with a search for lower states in our DFT code, 5 runs (284 atoms): 44 to 62 s each on one H100.", "TASK single point with a search for lower states in our DFT code, 5 runs (284 atoms): 10 to 15 s each on one H100."]}